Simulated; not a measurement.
{"reaction": "Al(NMe2)3 + H2S → Al(NMe2)2(SH) + HNMe2", "what": "Exchange of NMe2 in tris(dimethylamido)aluminium with H2S, in the gas", "ligands": {"NMe2": "dimethylamido", "SH": "sulfanyl"}, "about": "Each species is calculated as one uncharged molecule in vacuum, in its lowest form found, whatever its form in a real solid, liquid or vapour. Molecules are chosen to fill series, and some have never been made.", "series": ["Exchange of NMe2 in M(NMe2)3 with H2S, in the gas", "Exchange of X in AlX3 with H2S, in the gas", "Exchange of NMe2 in Al(NMe2)3 with a co-reactant, in the gas"], "method": {"program": "The DFT code, in Gaussian basis sets, with all electrons and scalar relativity (X2C).", "structures": "Shapes, conformers and spins were searched with the learned potential OrbMol-v2. The lowest few of each spin were then relaxed in PBE0-D3(BJ), which also gave the harmonic vibrations. That used x2c-TZVPPall on C and H, and the energies' basis on other atoms.", "energies": "Single points on those structures, each with a search for lower electronic states, in x2c-TZVPPall (quadruple zeta from K on) with added diffuse functions, and with no counterpoise correction. Open shells are unrestricted, and so is a singlet where that lowers it. Each species has the spin that is lowest in ωB97M-V, which is the main method. ωB97M(2) is a double hybrid.", "CCSD(T)": "On restricted Hartree–Fock orbitals, in x2c-TZVPPall, plus MP2's change on going to x2c-QZVPPall with added diffuse functions. Hf to Hg instead have cc-pwCVTZ-PP and cc-pwCVQZ-PP, with core potentials. The valence is correlated, with any shells just under it, and the rest is frozen. It isn't extrapolated to a complete basis.", "thermal_terms": "An ideal gas at 1 bar, of rigid rotors with PBE0-D3(BJ)'s unscaled harmonic vibrations. The entropy of modes under about 100 cm⁻¹ is damped by Grimme's formula. Only one conformer counts, so entropies and free energies of floppy molecules are rough. All the methods share these terms, and the spin–orbit shift.", "charges_and_bond_orders": "Intrinsic charges and spin populations come from the DFT code's own form of intrinsic atomic orbitals, and bond orders are Wiberg–Mayer indices in similar orbitals.", "spin_orbit_coupling": "Only degenerate radicals' first-order lowering is counted, from their PBE0 orbitals, or for a free atom from the DFT code's built-in PBE atom."}, "check_against_measurements": "This reaction counts as unchecked, as the check had too few cases like it. On 30 measured exchange enthalpies (nearly all the mean, per ligand, of replacing all of a centre's halides, methyls or hydrides with HF or water), ωB97M-V is off by a mean of 5 kJ/mol (11%), and passes the marks that were set beforehand.", "check_of_the_search": "Of 139 random reactions that were searched again, with 2.5 times the effort and other random starts, 0 of 263 species and 2 of 32 saddles came out over 4 kJ/mol lower. The largest fall in a barrier was 41 kJ/mol (13%). The reaction enthalpies moved by a mean of 0.1 kJ/mol (0.04%). That leaves out 1 whose repeat hadn't ended.", "products_less_reactants": {"enthalpy_at_298_K_kJ_per_mol": {"ωB97M-V": -25.7, "PBE0-D3(BJ)": -32.8, "r²SCAN-D4": -28.5, "ωB97M(2)": -27.5, "CCSD(T)": -25.8}, "agreement": "The 5 values agree on its sign. They span 7 kJ/mol, or 28% of ωB97M-V's.", "its_parts_kJ_per_mol": {"ωB97M-V electronic energy": -35.7, "spin–orbit shift": 0.0, "PBE0-D3(BJ) zero-point energy": 12.5, "heating to 298 K": -2.5}, "PBE0-D3(BJ)_entropy_at_298_K_J_per_mol_K": 38, "ωB97M-V_Gibbs_energy_at_1_bar_kJ_per_mol": {"298 K": -37, "500 K": -45, "700 K": -53}, "D3(BJ)_dispersion's_part_of_PBE0's_value_kJ_per_mol": 5.3}, "barrier": {"path": "One step, in the reactant's spin, in which one molecule of the co-reactant binds to the centre, and passes a hydrogen to the leaving ligand's donor atom. No other mechanism was searched, and one may be faster. Any complex of the two reactants isn't calculated here. Where a Lewis acid meets a base such as NH3 or H2O, the barrier from their complex can be higher by 100 kJ/mol or more.", "search": "It's the lowest found in 32 tries with the learned potential OrbMol-v2, refined in PBE0-D3(BJ). Only the potential's own saddle, which lies close by, was followed downhill to both sides.", "check_against_measurements": "This kind of step is unchecked, as the check had no such case. A check on 9 measured activation energies (of β-hydride elimination from alkyls of B, Al and Ga, and of the decay of SiH4, Si2H6 and GeH4) missed its marks, as only 5 gave a saddle in PBE0. With ωB97M-V added for such saddles, 9 of the same cases give one, and ωB97M-V is off by a mean of 10 kJ/mol (6.3%), and most on Si2H6, whose saddle lies under its products. Its changes between like molecules are 83% off, and too few are clear for a verdict.", "notes": ["The saddle lies below the separate reactants, which first bind to each other."], "from_the_separate_reactants_to_the_saddle_without_tunnelling": {"enthalpy_at_298_K_kJ_per_mol": {"ωB97M-V": -8.1, "PBE0-D3(BJ)": -24.2, "r²SCAN-D4": -25.0, "ωB97M(2)": -6.0, "CCSD(T)": -6.1}, "agreement": "The 5 values agree on its sign. They span 19 kJ/mol, or 234% of ωB97M-V's.", "its_parts_kJ_per_mol": {"ωB97M-V electronic energy": -6.5, "spin–orbit shift": 0.0, "PBE0-D3(BJ) zero-point energy": 1.6, "heating to 298 K": -3.2}, "PBE0-D3(BJ)_entropy_at_298_K_J_per_mol_K": -142, "ωB97M-V_Gibbs_energy_at_1_bar_kJ_per_mol": {"298 K": 34, "500 K": 64, "700 K": 94}, "D3(BJ)_dispersion's_part_of_PBE0's_value_kJ_per_mol": -18.1}, "saddle_in_PBE0-D3(BJ)": {"imaginary_wavenumber_cm⁻¹": 265, "breaking": [{"bond": "S–H", "length_Å": 1.446, "order": 0.73}, {"bond": "Al–N", "length_Å": 1.847, "order": 0.64}], "forming": [{"bond": "N–H", "length_Å": 1.717, "order": 0.17}, {"bond": "Al–S", "length_Å": 2.631, "order": 0.32}], "moving_hydrogen's_intrinsic_charge_e": 0.17, "centre's_intrinsic_charge_e": 1.13, "atoms_Å": "Al 0.000 0.000 0.000; C 1.034 2.591 -0.494; N 0.626 1.604 0.470; C 0.956 1.986 1.816; H 0.782 2.268 -1.506; H 0.538 3.558 -0.322; H 2.119 2.778 -0.463; H 2.038 2.135 1.952; H 0.643 1.224 2.535; H 0.464 2.926 2.109; C -2.018 -1.925 0.742; N -1.377 -0.663 1.037; C -2.231 0.203 1.822; H -1.355 -2.569 0.160; H -2.942 -1.797 0.161; H -2.288 -2.462 1.662; H -2.468 -0.245 2.796; H -1.744 1.163 1.997; H -3.186 0.402 1.316; C -0.891 -1.121 -2.491; N 0.164 -0.585 -1.675; C 1.431 -0.562 -2.358; H -0.696 -2.162 -2.792; H -1.026 -0.542 -3.417; H -1.844 -1.105 -1.959; H 2.213 -0.151 -1.713; H 1.753 -1.569 -2.663; H 1.399 0.054 -3.269; S 1.470 -1.536 1.550; H 0.066 -1.255 1.755; H 1.181 -2.642 0.847"}}, "rates": {"method": "Transition-state theory for this one path, with no tunnelling or recrossing, for a free precursor molecule in 100 Pa of the co-reactant. It's capped where the step or its reverse would outrun the collisions of hard spheres 5 Å across. Where the two bind by over about 90 kJ/mol, most of the precursor can be held as their complex, and reacts more slowly than this. It's the forward rate alone, in the high-pressure limit, so a small molecule at a reactor's pressure can be far slower, and a surface far faster. The rates aren't checked against measurements, and an error of 10 kJ/mol changes one 8-fold at 300 °C. The methods share their entropies, whose error can be tenfold too, and isn't in the spread.", "200 °C": {"log10_of_the_rate_per_s": {"ωB97M-V": 3.3, "PBE0-D3(BJ)": 5.1, "r²SCAN-D4": 5.2, "ωB97M(2)": 3.1, "CCSD(T)": 3.1}, "spread_across_methods_in_powers_of_ten": 2.1, "in_ωB97M-V": {"set_by": "the saddle", "ΔH_kJ_per_mol": -7, "log10_of_the_prefactor_of_exp(−ΔH/RT)_per_s": 2.5}}, "300 °C": {"log10_of_the_rate_per_s": {"ωB97M-V": 3.2, "PBE0-D3(BJ)": 4.7, "r²SCAN-D4": 4.7, "ωB97M(2)": 3.0, "CCSD(T)": 3.0}, "spread_across_methods_in_powers_of_ten": 1.7, "in_ωB97M-V": {"set_by": "the saddle", "ΔH_kJ_per_mol": -7, "log10_of_the_prefactor_of_exp(−ΔH/RT)_per_s": 2.6}}, "400 °C": {"log10_of_the_rate_per_s": {"ωB97M-V": 3.1, "PBE0-D3(BJ)": 4.4, "r²SCAN-D4": 4.4, "ωB97M(2)": 3.0, "CCSD(T)": 3.0}, "spread_across_methods_in_powers_of_ten": 1.5, "in_ωB97M-V": {"set_by": "the saddle", "ΔH_kJ_per_mol": -6, "log10_of_the_prefactor_of_exp(−ΔH/RT)_per_s": 2.7}}}, "species": [{"species": "Al(NMe2)3", "name": "tris(dimethylamido)aluminium", "formula": "C6H18AlN3", "spin": "singlet", "starts_relaxed": {"by the learned potential": 32, "by DFT, until clearly higher": 1}, "in_PBE0-D3(BJ)": {"bonds_to_the_centre": [{"ligand": "NMe2", "count": 3, "distances_Å": {"Al–N": 1.777}, "bond_order": 0.85, "relaxed_force_constant_N_per_m": 375, "ligand's_intrinsic_charge_e": -0.4}], "angles_degrees": {"N–Al–N": [120]}, "centre's_charge_e": {"intrinsic": 1.19, "Bader": 2.43}, "dipole_moment_D": 0.0, "highest_filled_level_eV": -5.92, "orbital_gap_eV": 5.6, "zero_point_energy_kJ_per_mol": 648.9, "entropy_at_298_K_J_per_mol_K": 486, "strongest_harmonic_infrared_bands_[cm⁻¹,km/mol]": [[1029, 400], [1231, 190], [1321, 187], [2967, 694], [2996, 330]], "atoms_Å": "Al 0.000 0.000 0.000; C 1.503 2.391 -0.331; N 0.896 1.431 0.555; C 1.099 1.763 1.941; H 1.321 2.129 -1.375; H 1.102 3.402 -0.168; H 2.592 2.452 -0.187; H 2.169 1.818 2.192; H 0.647 1.013 2.593; H 0.659 2.738 2.199; C -1.662 -2.085 0.988; N -1.279 -0.697 1.018; C -2.052 0.061 1.967; H -1.052 -2.644 0.276; H -2.716 -2.215 0.698; H -1.541 -2.561 1.972; H -1.926 -0.313 2.994; H -1.758 1.113 1.960; H -3.127 0.018 1.740; C -0.565 -1.472 -2.366; N 0.383 -0.734 -1.573; C 1.678 -0.660 -2.200; H -0.244 -2.512 -2.528; H -0.702 -1.020 -3.359; H -1.543 -1.499 -1.881; H 2.385 -0.112 -1.574; H 2.099 -1.660 -2.377; H 1.634 -0.153 -3.176"}}, {"species": "H2S", "name": "hydrogen sulfide", "formula": "H2S", "smiles": "S", "spin": "singlet"}, {"species": "Al(NMe2)2(SH)", "name": "bis(dimethylamido)(sulfanyl)aluminium", "formula": "C4H13AlN2S", "spin": "singlet", "starts_relaxed": {"by the learned potential": 32, "by DFT, until clearly higher": 1}, "in_PBE0-D3(BJ)": {"bonds_to_the_centre": [{"ligand": "NMe2", "count": 2, "distances_Å": {"Al–N": 1.773}, "bond_order": 0.87, "relaxed_force_constant_N_per_m": 381, "ligand's_intrinsic_charge_e": -0.39}, {"ligand": "SH", "count": 1, "distances_Å": {"Al–S": 2.193}, "bond_order": 0.99, "relaxed_force_constant_N_per_m": 211, "ligand's_intrinsic_charge_e": -0.29}], "angles_degrees": {"N–Al–N": [123], "N–Al–S": [117, 121]}, "centre's_charge_e": {"intrinsic": 1.06, "Bader": 2.38}, "dipole_moment_D": 1.79, "highest_filled_level_eV": -6.14, "orbital_gap_eV": 5.67, "zero_point_energy_kJ_per_mol": 458.3, "entropy_at_298_K_J_per_mol_K": 458, "strongest_harmonic_infrared_bands_[cm⁻¹,km/mol]": [[1030, 270], [1225, 153], [1323, 94], [2977, 422], [3009, 189]], "atoms_Å": "Al 0.000 0.000 0.000; C -2.340 0.292 -1.585; N -0.901 0.239 -1.508; C -0.282 0.372 -2.804; H -2.790 0.198 -0.595; H -2.685 1.243 -2.014; H -2.742 -0.513 -2.216; H -0.501 1.346 -3.265; H -0.640 -0.401 -3.498; H 0.802 0.272 -2.735; C 2.326 1.523 -0.609; N 1.681 0.517 0.197; C 2.555 0.000 1.223; H 1.634 1.946 -1.340; H 2.696 2.352 0.010; H 3.189 1.119 -1.157; H 3.451 -0.468 0.792; H 2.896 0.795 1.900; H 2.046 -0.755 1.826; S -0.954 -0.950 1.731; H -1.898 -1.542 0.981"}}, {"species": "HNMe2", "name": "dimethylamine", "formula": "C2H7N", "smiles": "CNC", "spin": "singlet"}], "run_times": ["search over shapes, conformers and spins, with the learned potential OrbMol-v2, 4 runs (3 to 28 atoms): 16 to 255 s each on 4 vCPUs (AMD EPYC).", "PBE0-D3(BJ) relaxations and vibrations, in the DFT code (28 atoms): 111 s on 16 vCPUs (AMD EPYC).", "single points in four functionals, with PBE0's charges and bond orders, in the DFT code, 2 runs (28 to 31 atoms): 92 to 118 s each on 16 vCPUs (AMD EPYC).", "PBE0-D3(BJ) relaxations and vibrations, in the DFT code, 2 runs (3 to 10 atoms): 8 to 17 s each on 4 vCPUs (AMD EPYC).", "single points in four functionals, with PBE0's charges and bond orders, in the DFT code, 2 runs (3 to 10 atoms): 10 to 28 s each on 4 vCPUs (AMD EPYC).", "PBE0-D3(BJ) relaxations and vibrations, in the DFT code (21 atoms): 160 s on 8 vCPUs (AMD EPYC).", "single points in four functionals, with PBE0's charges and bond orders, in the DFT code (21 atoms): 111 s on 8 vCPUs (AMD EPYC).", "CCSD(T) in a triple-zeta basis, and MP2 in a quadruple-zeta one, in the DFT code, 2 runs (28 to 31 atoms): 30 to 50 s each on one H200.", "CCSD(T) in a triple-zeta basis, and MP2 in a quadruple-zeta one, in the DFT code (3 atoms): 7 s on 4 vCPUs (AMD EPYC).", "CCSD(T) in a triple-zeta basis, and MP2 in a quadruple-zeta one, in the DFT code (21 atoms): 380 s on 16 vCPUs (AMD EPYC).", "CCSD(T) in a triple-zeta basis, and MP2 in a quadruple-zeta one, in the DFT code (10 atoms): 11 s on 8 vCPUs (AMD EPYC).", "search for the saddle point, with the learned potential OrbMol-v2 (31 atoms): 1,018 s on 4 vCPUs (AMD EPYC).", "PBE0-D3(BJ) saddle search and vibrations, in the DFT code (31 atoms): 121 s on 16 vCPUs (AMD EPYC)."]}